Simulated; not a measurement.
{"formula": "YSc2Pd9", "space_group": "P4/mmm", "property": "optical response and colour of a metal", "method": {"name": "r²SCAN", "program": "dft", "known_error": "In our tests on 21 metals, its reflectance near 633 nm missed the measured one by 4 percentage points in the median, but by 19 to 28 in copper, TiN and AuAl₂, and in an earlier test by 38 in VN."}, "notes": ["The spectrum is that of independent particles, without local fields or spin–orbit coupling. The free electrons' damping isn't calculated, but taken as 0.1 eV. The transitions between bands are smeared by 0.1 eV, and their lifetimes, which would smooth peaks and dips, are left out.", "A reflectance is a flat surface's at normal incidence, and the colour is that of its mirror reflection in daylight. They and ε are means over polarisations. The film is free-standing and has that mean ε, and the sunlight is AM1.5G. The sphere is far smaller than the wavelength, and a value for a range is a mean over photon energy.", "The lowest plasmon is taken as the first energy at which ε₁ rises through zero with an ε₂ under 2, or under 5 if that zero is sharp. The strongest peak of energy loss can lie far higher. Over 8 eV ε₁ often grazes zero, so the plasmon can be many eV wide, and another zero could have counted. Its energy hasn't been tested against measurement."], "structure": {"cell": {"a": 4.023, "c": 12.002}, "sites": [["Y", "1a", 0, 0, 0], ["Sc", "2g", 0, 0, 0.3373], ["Pd", "1c", 0.5, 0.5, 0], ["Pd", "2e", 0, 0.5, 0.5], ["Pd", "2h", 0.5, 0.5, 0.3368], ["Pd", "4i", 0, 0.5, 0.1749]], "relaxed_in": "r²SCAN", "starting_structure": "a calculated one from the Alexandria database"}, "values": {"unscreened_plasma_energy_of_free_electrons_eV": 4.49, "least_unscreened_plasma_energy_over_polarisations_eV": 4.38, "polarisation_of_plasmon_and_onset": "none, as they are those of the mean ε", "lowest_plasmon_eV": 9.28, "interband_onset_eV": null, "reflectance_percent": {"450 nm": 66, "550 nm": 57, "633 nm": 50, "650 nm": 48}, "permittivity_at_633_nm": {"ε1": 23, "ε2": 19}, "interband_ε2": {"0.5 eV": 6.1, "0.75 eV": 8.5, "1 eV": 12, "1.25 eV": 4.6, "1.5 eV": 8.3, "2 eV": 21, "3 eV": 15, "5 eV": 8.3}, "colour_CIELAB": {"L*": 80, "a*": -2, "b*": -8, "C*": 9}, "sunlight_absorbed_by_an_opaque_piece_percent": 48, "daylight_through_a_10_nm_film_percent": 13, "width_of_hyperbolic_range_eV": 0.0, "absorption_of_a_small_sphere_in_water_um2_per_um3": {"400 to 700 nm": 8.3, "700 to 1350 nm": 5.6}, "mean_interband_ε2_from_800_to_2500_nm": 8.0}, "ground_state": {"method": "r²SCAN", "program": "dft", "energy_above_hull_meV_per_atom": 4, "magnetic_order": "none"}, "notes_on_the_results": {"notes": ["The free electrons' plasma energy is 4.49 eV (4.6 across c and 4.4 along c). The mean ε₁ first rises through zero at 1.14 eV, but with an ε₂ of 7.7 that is too damped to count as a plasmon. The lowest zero that is sharp, or has little loss, is the plasmon at 9.28 eV.", "Up to 8 eV, the mean ε₂ of the transitions between bands has local peaks of 16 at 0.9 eV, 38 at 2.5 eV and 17 at 4.0 eV. It is already over 1 at 0.3 eV, the lowest energy that is looked at, so no onset is given. A clear window, in which it stays under 1 just above the plasmon, is looked for only where the plasmon lies under 5 eV.", "Between 0.5 and 5 eV, a small sphere of it in water absorbs with its most prominent peak at 1.12 eV, where its cross-section for each volume is 13 μm² per μm³ and ε is −0.82 + 8.0i for the polarisation that absorbs most. By 5 eV that cross-section has risen further, to 63. The sphere's plasmon needs ε₁ near −3.5 and a small ε₂.", "From 3.41 eV to 3.51 eV, ε₁ is negative for one polarisation and positive for another. But to count as hyperbolic it has to be larger in size than ε₂ in both, and no such range is 0.05 eV wide. Within that stretch it comes nearest at 3.45 eV, where ε is −0.60 + 11i across c and 0.69 + 11i along c."]}, "run_times": {"this_property": ["r²SCAN single point with independent-particle optics (12 atoms, 324 k-points, 162-point k-mesh for the optics, 218 bands, k·p interpolation between the k-points): 3.3 min on 4 vCPUs (AMD EPYC)."]}}